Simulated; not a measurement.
{"formula": "BaCaAg2P2", "space_group": "P-3m1", "property": "band gap", "method": {"name": "HSE06, without phonons or spin–orbit coupling, but for the values that name the coupling", "program": "dft", "known_error": "In our tests on 80 compounds of Cu or Ag, HSE06 missed the measured gap by 0.35 eV on average, and was usually too narrow."}, "values": {"band_gap_eV": 0.56, "gap_type": "indirect", "valence_top_at": "Γ", "conduction_bottom_at": "L", "least_direct_gap_eV": 1.02, "least_direct_gap_at": "Γ", "band_gap_with_spin_orbit_eV": 0.55}, "structure": {"cell": {"a": 4.416, "c": 8.282}, "sites": [["Ba", "1a", 0, 0, 0], ["Ca", "1b", 0, 0, 0.5], ["Ag", "2d", "1/3", "2/3", 0.2839], ["P", "2d", "1/3", "2/3", 0.7288]], "relaxed_in": "r²SCAN", "starting_structure": "a calculated one from the Alexandria database"}, "ground_state": {"method": "r²SCAN", "program": "dft", "energy_above_hull_meV_per_atom": 11, "band_gap_eV": 0.26, "magnetic_order": "none"}, "notes_on_the_results": {"notes": ["The gap with spin–orbit coupling is HSE06's, less the 0.01 eV that the coupling takes from the gap in r²SCAN on this structure."]}, "run_times": {"this_property": ["HSE06 single point with band energies (6 atoms, 144 k-points, bands at 1 k-point): 18 s on 16 vCPUs (AMD EPYC).", "r²SCAN+SOC single point with band energies (6 atoms, 144 k-points, with a search for the band edges over many further k-points): 9 s on 16 vCPUs (AMD EPYC).", "Together these used 7.2 vCPU-minutes.", "Of these, the runs added for a study of the band edges with spin–orbit coupling (methods run: r²SCAN+SOC) used 2.4 vCPU-minutes.", "A calculation may also rest on runs that weren't added for it."]}}